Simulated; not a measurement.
{"material": "amorphous Ta₅₇La₃₃Hf₁₀ oxide", "family": "amorphous high-κ oxides", "design": {"base": "Ta", "second": "Hf", "second_percent": 10, "third": "La", "third_percent": 33, "fourth": null, "fourth_percent": 0, "nitrogen": 0}, "nominal_atomic_percent": {"Hf": 3.21, "La": 10.58, "O": 67.95, "Ta": 18.27}, "method": "One cell of this glass, which learned potentials quenched from the melt and DFT then relaxed. One cell's values scatter about the glass's. Springs kept the hot anions from pairing. So fast a quench leaves more disorder than a real glass has, and the composition may really crystallise or unmix. VASP then calculated the cells in r²SCAN+rVV10 at one k-point, without spin. A cell counts as relaxed if no force is over 0.15 eV/Å. A learned potential proposes how the ions follow a strain or a field, and directions in which it slides are pinned. That can leave one cell's modulus a fifth too high. The moduli are Voigt's averages, an upper bound. Neighbours are counted within 1.32 times the cation's usual distance to its three nearest anions, and their means are over the cations. The mean bond length averages each kind of bond's median. The formation energy is from the elements' crystals and molecules, whose runs had their own cutoff and k-meshes, with no correction. The electrons' responses are plain r²SCAN's. The spectrum is of independent electrons on a finer mesh, with the empty bands raised by HSE06's shift. Tauc's line is fitted where α is 30,000 to 200,000 per cm, and no gap is given where it ends well below the cells' lowest transitions. The index is at 633 nm, from ε∞ in a finite field, with that spectrum's dispersion.", "check_against_measurements": {"summary": "Against measurements on dense films and bulk glasses of oxides and oxynitrides, this method's mean error, and its root-mean-square error in a change, were: density 1% low and 5% (45 cases); Young's modulus 18% low and 21% (29 cases); index 1% high and 3% (34 cases); dielectric constant κ 3% low and 37% (76 cases); Tauc gap 13% low and 23% (31 cases, and 1 with no value). Over amorphous materials of all sorts, they were 1% high and 2% for 50 bond lengths, and 1% high and 13% for 53 coordination numbers. No formation energy or thermal conductivity was compared.", "properties": {"density": {"bar": "met", "least_change_taken_as_resolved": "12%"}, "Young's modulus": {"bar": "missed, with an error in a change of 21% (23% among films), against a bar of 11% and 64% for predicting no change", "least_change_taken_as_resolved": "26%"}, "refractive index": {"bar": "missed, with an error in a change of 4.1% among films, against a bar of 3.5% and 19% for predicting no change", "least_change_taken_as_resolved": "7%"}, "dielectric constant κ": {"bar": "missed, with an error in a change of 37% (45% among films), against a bar of 15% and 90% for predicting no change", "least_change_taken_as_resolved": "57%"}, "Tauc gap": {"bar": "missed, with an error in a change of 23%, against a bar of 9% and 39% for predicting no change", "least_change_taken_as_resolved": "26%"}, "mean bond length": {"bar": "missed, with an error in a change of 2.7% among films, against a bar of 2% and 22% for predicting no change", "least_change_taken_as_resolved": "4%"}, "mean coordination number": {"bar": "missed, with an error in a change of 13% (15% among films), against a bar of 10% and 69% for predicting no change", "least_change_taken_as_resolved": "17%"}}}, "known_limit": "In the comparison with measurements, five of nine films with much La or Zr had a calculated κ of 1.6 to 1.8 times the measured one, though two of LaLuO₃ had a third too little. So a rise in κ that comes from adding either may not be real.", "atoms_in_the_cell": {"Hf": 3, "La": 10, "O": 66, "Ta": 18}, "density_g_per_cm3": 7.625, "youngs_modulus_gpa": 90.516, "mean_coordination": 6.226, "mean_bond_length_angstrom": 2.171, "formation_energy_ev_per_atom": -3.369, "static_dielectric_constant": 21.668, "refractive_index": 2.088, "tauc_gap_ev": 5.006, "bulk_modulus_gpa": 85.056, "shear_modulus_gpa": 34.218, "electronic_dielectric_constant": 4.206, "hse06_gap_between_levels_at_gamma_ev": 4.54, "failures": [], "structure_from_the_learned_potential": {"cubic_cell_side_angstrom": 11.141, "positions_angstrom": {"Hf": [[8.838, 4.222, 5.396], [0.977, 4.555, 0.437], [6.196, 9.308, 6.041]], "La": [[5.066, 8.722, 10.911], [5.077, 7.435, 3.303], [1.984, 5.239, 4.346], [9.906, 8.489, 5.21], [1.065, 8.628, 8.642], [4.392, 0.556, 3.846], [9.885, 1.28, 7.295], [3.219, 1.667, 10.642], [6.378, 4.64, 10.88], [1.502, 8.568, 1.984]], "O": [[7.86, 3.085, 0.719], [5.774, 8.015, 7.607], [2.204, 10.178, 3.729], [8.255, 0.965, 2.511], [10.352, 9.45, 2.726], [3.145, 0.185, 6.005], [10.216, 4.337, 1.268], [6.543, 0.149, 5.124], [4.222, 4.519, 8.23], [8.022, 11.119, 7.967], [1.738, 4.066, 2.366], [8.146, 8.741, 6.815], [7.849, 9.528, 3.765], [2.181, 10.643, 9.194], [8.995, 7.173, 3.453], [6.646, 8.162, 1.592], [5.623, 0.065, 1.828], [5.169, 6.456, 10.077], [0.367, 6.263, 5.863], [4.519, 5.15, 4.169], [0.888, 8.962, 6.068], [10.576, 6.433, 8.473], [5.468, 10.675, 7.461], [8.153, 7.275, 8.856], [9.984, 1.353, 0.167], [9.897, 8.551, 10.032], [9.596, 10.857, 5.303], [7.03, 9.658, 9.664], [6.479, 7.355, 5.345], [4.676, 11.073, 9.725], [10.213, 3.861, 6.926], [5.962, 5.278, 1.998], [8.722, 9.975, 0.873], [0.857, 1.321, 6.612], [2.335, 2.282, 4.298], [8.769, 2.475, 9.071], [7.124, 0.835, 10.732], [8.655, 5.031, 10.272], [8.672, 6.087, 6.163], [0.419, 6.423, 2.637], [0.015, 1.111, 2.68], [1.363, 2.479, 0.552], [2.663, 7.557, 4.309], [5.229, 2.573, 0.367], [8.034, 4.673, 3.498], [1.794, 3.986, 6.511], [2.848, 4.799, 10.721], [6.67, 4.036, 5.575], [4.413, 2.722, 5.931], [4.621, 9.364, 4.79], [0.364, 6.423, 10.927], [11.113, 3.829, 9.961], [2.0, 6.114, 8.12], [3.032, 1.114, 1.914], [6.07, 2.221, 8.323], [3.742, 8.289, 1.611], [9.128, 6.967, 1.022], [8.618, 2.144, 5.275], [10.452, 4.536, 4.143], [3.156, 9.113, 7.254], [6.663, 5.084, 7.888], [3.18, 1.713, 8.095], [2.943, 7.757, 9.966], [0.616, 10.283, 0.582], [5.883, 2.489, 3.053], [10.277, 9.982, 8.014]], "Ta": [[8.213, 0.485, 4.353], [0.36, 5.241, 7.338], [7.168, 6.762, 7.193], [6.095, 4.274, 3.582], [3.422, 6.005, 9.42], [6.52, 0.392, 9.025], [9.858, 5.6, 2.682], [5.5, 3.6, 7.193], [1.584, 2.11, 2.476], [2.417, 2.18, 6.319], [9.717, 6.63, 10.29], [8.652, 9.245, 8.672], [9.436, 3.07, 10.638], [6.613, 1.536, 1.29], [2.556, 9.208, 5.274], [10.295, 11.012, 1.376], [8.386, 8.602, 2.146], [3.547, 10.868, 7.932]]}}, "structure_relaxed_by_dft": {"cubic_cell_side_angstrom": 11.075, "positions_angstrom": {"Hf": [[8.816, 4.19, 5.374], [1.01, 4.579, 0.413], [6.196, 9.249, 5.96]], "La": [[5.049, 8.719, 10.899], [5.011, 7.347, 3.302], [1.947, 5.179, 4.331], [9.872, 8.39, 5.217], [1.065, 8.616, 8.67], [4.358, 0.534, 3.789], [9.837, 1.253, 7.23], [3.143, 1.646, 10.54], [6.318, 4.59, 10.749], [1.47, 8.504, 1.96]], "O": [[7.828, 3.058, 0.703], [5.721, 7.951, 7.538], [2.159, 10.118, 3.699], [8.235, 0.927, 2.474], [10.25, 9.387, 2.734], [3.127, 0.165, 5.958], [10.175, 4.314, 1.216], [6.476, 0.181, 5.099], [4.203, 4.572, 8.114], [7.972, 11.032, 7.89], [1.771, 4.065, 2.308], [8.103, 8.654, 6.793], [7.733, 9.446, 3.808], [2.186, 10.642, 9.183], [8.947, 7.109, 3.465], [6.584, 8.075, 1.61], [5.594, 0.015, 1.773], [5.179, 6.463, 10.008], [0.344, 6.215, 5.834], [4.468, 5.086, 4.165], [0.878, 8.917, 6.069], [10.507, 6.463, 8.425], [5.451, 10.598, 7.404], [8.091, 7.227, 8.84], [9.937, 1.339, 0.13], [9.812, 8.515, 10.031], [9.525, 10.767, 5.292], [6.98, 9.601, 9.619], [6.438, 7.274, 5.301], [4.661, 11.007, 9.663], [10.156, 3.822, 6.896], [5.9, 5.213, 1.963], [8.626, 9.903, 0.88], [0.882, 1.298, 6.613], [2.275, 2.314, 4.266], [8.721, 2.47, 8.999], [7.147, 0.828, 10.655], [8.596, 4.999, 10.201], [8.647, 6.059, 6.132], [0.417, 6.372, 2.634], [11.055, 1.108, 2.675], [1.297, 2.489, 0.516], [2.629, 7.492, 4.31], [5.196, 2.526, 0.331], [7.999, 4.636, 3.459], [1.793, 3.976, 6.518], [2.879, 4.783, 10.633], [6.65, 4.039, 5.547], [4.413, 2.669, 5.847], [4.59, 9.302, 4.755], [0.401, 6.462, 10.891], [0.004, 3.898, 9.823], [1.979, 6.147, 8.079], [2.992, 1.105, 1.872], [6.03, 2.226, 8.292], [3.705, 8.264, 1.64], [9.059, 6.916, 1.041], [8.562, 2.129, 5.243], [10.414, 4.445, 4.099], [3.138, 9.043, 7.24], [6.679, 5.008, 7.901], [3.209, 1.729, 8.033], [2.946, 7.765, 9.955], [0.592, 10.205, 0.576], [5.867, 2.441, 3.02], [10.231, 9.937, 8.001]], "Ta": [[8.158, 0.469, 4.327], [0.355, 5.212, 7.338], [7.121, 6.698, 7.163], [6.055, 4.234, 3.554], [3.426, 6.026, 9.347], [6.49, 0.408, 8.967], [9.781, 5.544, 2.663], [5.473, 3.589, 7.127], [1.548, 2.111, 2.434], [2.422, 2.179, 6.265], [9.665, 6.596, 10.235], [8.595, 9.192, 8.642], [9.411, 3.075, 10.557], [6.583, 1.515, 1.261], [2.538, 9.155, 5.253], [10.197, 10.956, 1.371], [8.322, 8.535, 2.167], [3.546, 10.799, 7.878]]}}, "run_times": ["melt and quench on the learned potential PET-MAD-S 1.6 (with VASP's single points, to correct its pressure), 6 runs (96 to 103 atoms): 6,751 to 9,621 s each on 4 vCPUs (AMD EPYC).", "r²SCAN+rVV10 relaxation in VASP, 6 runs (96 to 103 atoms): 753 to 5,496 s each on 16 vCPUs (AMD EPYC, Intel Xeon).", "r²SCAN response to a field in VASP, 4 runs (97 to 103 atoms): 3,032 to 4,993 s each on 16 vCPUs (AMD EPYC).", "r²SCAN+rVV10 force constants in VASP, 4 runs (97 to 103 atoms): 660 to 1,259 s each on 16 vCPUs (AMD EPYC, Intel Xeon).", "r²SCAN+rVV10 elastic constants in VASP, 6 runs (96 to 103 atoms): 1,592 to 2,421 s each on 16 vCPUs (AMD EPYC, Intel Xeon).", "HSE06 levels in VASP, 4 runs (97 to 103 atoms): 248 to 435 s each on 16 vCPUs (AMD EPYC, Intel Xeon).", "r²SCAN optical spectrum in VASP, 4 runs (97 to 103 atoms): 776 to 1,871 s each on 16 vCPUs (AMD EPYC, Intel Xeon)."]}